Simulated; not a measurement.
{"formula": "Rh3SnB", "space_group": "I4/mcm", "property": "plasma frequency and Fermi velocity", "method": {"name": "r²SCAN", "program": "The DFT code and BoltzTraP2 26.3.1", "known_error": "In our tests on 28 metals, its plasma frequencies missed the measured ones by 13% in the median and were mostly too high, most of all in the magnets Fe and FeSn, at 1.7 and 2.6 times the measured."}, "notes": ["BoltzTraP2 interpolated the bands from 936 irreducible k-points. The sums over the Fermi surface are at 300 K, without spin–orbit coupling. The plasma frequency is Drude's, unscreened. All electrons are taken to have one mean free path λ, which isn't calculated. Correlations that make electrons heavier are left out."], "structure": {"cell": {"a": 5.73, "c": 8.48}, "sites": [["Rh", "4a", 0, 0, 0.25], ["Rh", "8h", 0.193, 0.693, 0], ["Sn", "4b", 0, 0.5, 0.25], ["B", "4c", 0, 0, 0]], "relaxed_in": "r²SCAN", "starting_structure": "a calculated one from the Alexandria database"}, "values": {"plasma_frequency_eV": 2.18, "rms_fermi_velocity_1e5_m_per_s": 3.21, "resistivity_times_mean_free_path_1e-16_ohm_m2": 35.5, "lowest_plasma_frequency_eV": 1.68, "highest_plasma_frequency_eV": 2.39, "resistivity_times_mean_free_path_along_best_axis_1e-16_ohm_m2": 30.6, "resistivity_times_mean_free_path_along_worst_axis_1e-16_ohm_m2": 51.9}, "ground_state": {"method": "r²SCAN", "program": "dft", "energy_above_hull_meV_per_atom": 0, "magnetic_order": "none"}, "notes_on_the_results": {"notes": ["The plasma frequency is 2.39 eV in the ab plane and 1.68 along c, with a root mean square of 2.18. On their own k-mesh, these sums have 0.25 states per eV and atom at the Fermi level.", "The resistivity times λ is 30.6 × 10⁻¹⁶ Ω m² in the ab plane and 51.9 along c, with a harmonic mean of 35.5."]}, "run_times": {"this_property": ["r²SCAN single point with band energies (10 atoms, 7×7×7 k-mesh, bands at 59 k-points): 11 s on 4 vCPUs (AMD EPYC).", "r²SCAN single point with band energies, 6 runs (10 atoms, 7×7×7 k-mesh): from 6 s (bands at 153 k-points) to 16 s (bands at 936 k-points) on 16 vCPUs (AMD EPYC), summing to 66 s.", "BoltzTraP2, band interpolation and Boltzmann transport, 4 runs (10 atoms, 5 bands): from 3 s (153 irreducible k-points) to 6 s (936 irreducible k-points) on 4 vCPUs (AMD EPYC), summing to 16 s.", "Together these used 19 vCPU-minutes."]}}